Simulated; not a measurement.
{"formula": "InAsSe", "space_group": "Pnma", "property": "Bader charges", "method": {"name": "r²SCAN+rVV10, with Bader's analysis of the density", "program": "our DFT code", "known_error": "In our tests on over 100 crystals, our DFT code's and VASP's mean charges of an element differed by 0.01 e in the median, and by about 0.3 e at most, in perchlorates, where our DFT code's match a calculation with all the electrons."}, "notes": ["A Bader charge is not an oxidation state: in a salt it's usually smaller, and in an alloy it also counts how the atoms share the space.", "Our own script averages the atoms' charges, and gives any maximum of the density on a bond between two like atoms of a non-metal or metalloid to those atoms."], "caution": "The crystal's structure or ground state is in some doubt; see the notes after the results.", "structure": {"cell": {"a": 7.493, "b": 3.896, "c": 11}, "sites": [["In", "4c", 0.1605, 0.25, 0.0847], ["As", "4c", 0.0075, 0.25, 0.4242], ["Se", "4c", 0.0492, 0.25, 0.8461]], "relaxed_in": "r²SCAN+rVV10", "starting_structure": "a calculated one from the Alexandria database"}, "values": {"mean_charges_e": {"In": 0.98, "As": -0.18, "Se": -0.8}, "mean_basin_volumes_Å3": {"In": 20.7, "As": 27.4, "Se": 32.1}}, "ground_state": {"method": "r²SCAN+rVV10", "program": "our DFT code", "energy_above_hull_meV_per_atom": 41, "magnetic_order": "none"}, "notes_on_the_results": {"notes": ["The remaining notes are on the crystal's structure and ground state.", "At its size, the gap in r²SCAN+rVV10 is typically 20 to 40% too narrow, by our tests, and can be under half the real one."]}, "run_times": {"this_property": ["Our DFT code, r²SCAN+rVV10 single point with Bader charges (12 atoms, 120 k-points): 25 s on 4 vCPUs (AMD EPYC)."]}}